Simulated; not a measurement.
{"formula": "K2PdBr4", "space_group": "P4/mmm", "property": "Bader charges", "method": {"name": "r²SCAN+rVV10, with Bader's analysis of the density", "program": "our DFT code", "known_error": "In our tests on over 100 crystals, our DFT code's and VASP's mean charges of an element differed by 0.01 e in the median, and by about 0.3 e at most, in perchlorates, where our DFT code's match a calculation with all the electrons."}, "notes": ["A Bader charge is not an oxidation state: in a salt it's usually smaller, and in an alloy it also counts how the atoms share the space.", "Our own script averages the atoms' charges, and gives any maximum of the density on a bond between two like atoms of a non-metal or metalloid to those atoms.", "The remaining notes are on the crystal's structure and ground state.", "In our tests on compounds of Rh, Ir, Pd, Pt or Au with oxygen or a halogen, the gap in r²SCAN+rVV10 was typically 30 to 50% narrower than HSE06's, which may itself be too wide."], "values": {"mean_charges_e": {"K": 0.85, "Pd": 0.44, "Br": -0.53}, "mean_basin_volumes_Å3": {"K": 21.1, "Pd": 22.9, "Br": 37.3}}, "structure": {"cell": {"a": 7.362, "c": 4.205}, "sites": [["K", "2e", 0, 0.5, 0.5], ["Pd", "1a", 0, 0, 0], ["Br", "4j", 0.2358, 0.2358, 0]], "relaxed_in": "r²SCAN+rVV10", "starting_structure": "a measured one from the Crystallography Open Database"}, "ground_state": {"method": "r²SCAN+rVV10", "program": "our DFT code", "energy_above_hull_meV_per_atom": 0, "magnetic_order": "none"}, "notes_on_the_results": {"notes": ["The basins leave out 6% of the cell, where the density is under 0.001 electrons per bohr³."]}, "run_times": {"this_property": ["Our DFT code, r²SCAN+rVV10 single point with Bader charges (7 atoms, 160 k-points): 11 s on 4 vCPUs (AMD EPYC)."]}}